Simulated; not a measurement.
{"formula": "GdAg2InO4", "space_group": "P-3m1", "property": "effective masses", "method": {"name": "r²SCAN without spin–orbit coupling or phonons, as the bare bands' conductivity masses, averaged over each edge's carriers at 300 K", "program": "The DFT code and BoltzTraP2 26.3.1", "known_error": "We have no test on magnets, whose masses depend strongly on the functional."}, "notes": ["A carrier's mass is the harmonic mean over directions.", "The distance to the next band is the least at one k-point, among the states within 0.1 eV of the edge.", "Spin–orbit coupling on its heavy atoms can change the masses markedly.", "The moments are held in their order, which a real crystal may have lost at 300 K. Another order, even of nearly the same energy, can halve or double a heavy mass.", "The remaining notes are on the crystal's structure and ground state.", "The gap of an oxide of Zn, Cd, In or tetravalent Sn in r²SCAN is often half the real one.", "r²SCAN can choose the wrong magnetic order, or give one to a crystal that really has none."], "caution": "Some of these results are doubtful; see the notes after them.", "structure": {"cell": {"a": 3.438, "c": 12.526}, "sites": [["Ag", "2d", "1/3", "2/3", 0.2541], ["Gd", "1a", 0, 0, 0], ["In", "1b", 0, 0, 0.5], ["O", "2d", "1/3", "2/3", 0.0896], ["O", "2d", "1/3", "2/3", 0.42]], "relaxed_in": "r²SCAN", "starting_structure": "a calculated one from the Open Quantum Materials Database"}, "values": {"electron_mass_mₑ": 0.41, "electron_masses_by_direction_mₑ": {"in the ab plane": 0.36, "along c": 0.56}, "electron_density_of_states_mass_mₑ": 0.4, "effective_density_of_conduction_states_at_300_K_per_cm3": 6.4e+18, "distance_to_the_next_conduction_band_of_its_spin_eV": 2.23, "hole_mass_mₑ": 1.7, "hole_masses_by_direction_mₑ": {"in the ab plane": 1.4, "along c": 2.7}, "hole_density_of_states_mass_mₑ": 8.4, "effective_density_of_valence_states_at_300_K_per_cm3": 6.1e+20, "distance_to_the_next_valence_band_of_its_spin_eV": 0.0}, "ground_state": {"method": "r²SCAN", "program": "dft", "energy_above_hull_meV_per_atom": 37, "magnetic_order": "antiferromagnetic"}, "notes_on_the_results": {"notes": ["The gap of these bands, 1.10 eV, is well under HSE06's, 1.99, so their edges may be other states than the real ones, or have other shapes.", "The magnetic cell is twice as large as the crystal's primitive cell. That folds the bands, so the next band can be the same one, brought from another wavevector."]}, "run_times": {"this_property": ["r²SCAN single point with band energies, 7 runs (16 atoms, 288 k-points, spin-polarised): from 16 s (bands at 1 k-point) to 83 s (bands at 320 k-points) on 16 vCPUs, summing to 4.5 min.", "BoltzTraP2, band interpolation and Boltzmann transport (16 atoms, 12 bands, 714 irreducible k-points): 41 s on 4 vCPUs (AMD EPYC).", "Together these used 75 vCPU-minutes."]}}